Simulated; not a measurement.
{"formula": "Nb3Br8", "space_group": "R-3m", "property": "a calculation that gave no result", "of": "relaxed structure and ground state", "method": {"name": "OFR2", "program": "VASP 6.6.1", "in_general": "The crystal is relaxed with density functional theory in VASP, a plane-wave PAW code, using OFR2, a meta-GGA functional that takes the density's Laplacian in place of the orbitals' kinetic energy, with spin. DFT starts from a learned potential's guess (PET-MAD or PET-OMat) where that lies near the starting structure, and from the starting structure too where the guess goes far. A few collinear magnetic orders are tried wherever a moment survives, and the relaxation keeps the starting symmetry unless such an order lowers it. All this is at 0 K, for perfectly ordered crystals, without zero-point energy, spin–orbit coupling, a Hubbard U or long-range dispersion forces. VASP gives the energies, forces and stresses, and our own optimiser moves the atoms and the cell, with the stress corrected for the finite cutoff. In our tests 14 of 17 magnets with up to four atoms gave a result, for 4 to 38 core-hours each, and most larger ones hadn't after three hours on 16 CPUs. Its stress missed its energy's slope by enough to move the volumes of elemental H, Mn and Fe by 4 to 5%, and its forces on Zr were noisy by up to 0.08 eV/Å. Two elements that it doesn't take here converged in it to energies that seem too low by over 0.1 eV per atom, and a compound could do the same."}, "notes": ["Its times may leave out other runs that it had begun."], "structure": {"relaxed_in": null, "starting_structure": "a measured one from the Crystallography Open Database", "before_relaxation": {"space_group": "R-3m", "cell": {"a": 7.08, "c": 38.975}, "sites": [["Nb", "18h", 0.1357, 0.8643, 0.4159], ["Br", "6c", 0, 0, 0.2152], ["Br", "6c", 0, 0, 0.3648], ["Br", "18h", 0.163, 0.837, 0.9545], ["Br", "18h", 0.1663, 0.8337, 0.5398]]}}, "notes_on_the_results": {"notes": ["The electrons did not reach self-consistency."]}, "run_times": {"this_calculation": ["VASP, OFR2 single point (22 atoms, 16 k-points, spin-polarised, light settings): 19 min on 4 vCPUs (AMD EPYC).", "The learned potential PET-OMat, finite-difference Hessian to precondition DFT's relaxation (22 atoms): 8 s on 4 vCPUs (AMD EPYC).", "VASP, OFR2 relaxation, with its SCF unconverged, 2 runs (22 atoms, 25 k-points): 21 to 35 min each on 16 vCPUs.", "VASP, check of an input that wasn't run, unfinished: 1 s on 16 vCPUs (Intel Xeon).", "Together these used 16 vCPU-hours."]}}